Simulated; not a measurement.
{"formula": "Tl2B12H12", "space_group": "Fm-3", "property": "Bader charges", "method": {"name": "r²SCAN, with Bader's analysis of the density", "program": "our DFT code", "known_error": "In our tests on over 100 crystals, our DFT code's and VASP's mean charges of an element differed by 0.01 e in the median, and by about 0.3 e at most, in perchlorates, where our DFT code's match a calculation with all the electrons."}, "notes": ["A Bader charge is not an oxidation state: in a salt it's usually smaller, and in an alloy it also counts how the atoms share the space.", "Our own script averages the atoms' charges, and gives any maximum of the density on a bond between two like atoms of a non-metal or metalloid to those atoms.", "The values leave out spin–orbit coupling.", "The remaining notes are on the crystal's structure and ground state.", "The gap in r²SCAN is typically 20 to 30% too narrow, by our tests.", "With spin–orbit coupling a gap in r²SCAN is usually too narrow, so it needn't be nearer the real one than the gap without."], "values": {"mean_charges_e": {"Tl": 0.81, "B": 0.5, "H": -0.64}, "mean_basin_volumes_Å3": {"Tl": 31.2, "B": 6.6, "H": 10.7}}, "structure": {"cell": {"a": 10.707}, "sites": [["Tl", "8c", 0.25, 0.25, 0.25], ["B", "48h", 0, 0.0825, 0.1344], ["H", "48h", 0, 0.1399, 0.2306]], "relaxed_in": "r²SCAN", "starting_structure": "a calculated one from the Materials Project"}, "ground_state": {"method": "r²SCAN", "program": "our DFT code", "energy_above_hull_meV_per_atom": 0, "magnetic_order": "none"}, "notes_on_the_results": {"notes": ["The basins leave out 12% of the cell, where the density is under 0.001 electrons per bohr³."]}, "run_times": {"this_property": ["Our DFT code, r²SCAN single point with Bader charges (26 atoms, 5×5×5 k-mesh): 20 s on 4 vCPUs (AMD EPYC)."]}}